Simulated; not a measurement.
{"formula": "La2Cu3Ga2", "space_group": "C2/m", "property": "orbital make-up of the electronic states", "method": {"name": "r²SCAN, with Löwdin's projections of the states", "program": "our DFT code", "known_error": "In our tests on 61 crystals, our DFT code and VASP agreed within 0.05 eV on a centre and 1 point on a share nine times in ten, but another choice of orbitals often changes a share by 10 to 60% of itself, and typically moves a centre by 0.1 eV, or by 0.3 for an early metal's d and 0.7 for a metal's p."}, "notes": ["Our DFT code projects the states on free atoms' orbitals, made orthogonal by Löwdin's method, and our own script averages over energy, so counts and shares are approximate.", "A shell's centre is the mean energy of the middle 80% of its filled states, over all its element's atoms, and its marks are the means around their 10% and 90% points. Its count includes its share of the bonds, so a formally empty shell has one too.", "Energies are from the Fermi level, and states are counted down to −12 eV, or −17 for La 5d, Ga 4s and Ga 4p. A shell may have gaps between its marks, so its centre is a mean and needn't be a level. Weight in a distant band can pull a mark far out, and the centre too.", "Densities of states are of both spins, and are converged to about 5%, except beside narrow peaks and in dips. Those at the Fermi level are averaged over about 0.1 eV, so beside a steep edge they take in its tail.", "The rest of the states lies in shells that aren't named, such as most elements' outer s, or in no orbital, as between the atoms. Most metals' empty p shells aren't projected on, so their neighbours' counts and shares take in part of that weight.", "The d shell of La is wide enough to take in part of the neighbours' states, so its weight in the filled states and at the Fermi level can be too high.", "The f shell of La is empty in the free atom, so its count is mixed in from other states, and its weight in the filled states and at the Fermi level depends much on the projection."], "caution": "The crystal's structure or ground state is in some doubt; see the notes after the results.", "structure": {"cell": {"a": 11.026, "b": 4.21, "c": 6.694, "beta": 108.97}, "sites": [["La", "4i", 0.3332, 0, 0.2771], ["Cu", "2a", 0, 0, 0], ["Cu", "4i", 0.0577, 0, 0.3737], ["Ga", "4i", 0.3937, 0, 0.8212]], "relaxed_in": "r²SCAN", "starting_structure": "a calculated one from the Alexandria database"}, "values": {"filled_shells": {"La 5d": {"electrons_per_atom": 2.1, "centre_eV": -2.0, "lower_mark_eV": -5.5, "upper_mark_eV": -0.2}, "La 4f": {"electrons_per_atom": 0.2, "centre_eV": -1.49, "lower_mark_eV": -4.0, "upper_mark_eV": -0.2}, "Cu 3d": {"electrons_per_atom": 9.7, "centre_eV": -3.16, "lower_mark_eV": -4.0, "upper_mark_eV": -2.3}, "Ga 4s": {"electrons_per_atom": 1.2, "centre_eV": -6.18, "lower_mark_eV": -8.3, "upper_mark_eV": -2.2}, "Ga 4p": {"electrons_per_atom": 2.5, "centre_eV": -2.09, "lower_mark_eV": -5.4, "upper_mark_eV": -0.3}}, "states_at_the_fermi_level_per_eV_per_atom": 0.73, "mean_states_per_eV_per_atom_in_ranges_from_the_fermi_level": {"−1.5 to 0 eV": 0.62, "−0.3 to 0 eV": 0.66, "0 to 0.3 eV": 0.64, "0 to 1.5 eV": 0.62}, "shares_at_the_fermi_level_percent": {"La 5d": 47, "Ga 4p": 28, "Cu 3d": 8, "La 4f": 4, "Ga 4s": 2, "the rest": 12}, "states_at_the_fermi_level_per_eV_per_atom_of_its_element": {"La 5d": 1.2, "La 4f": 0.1, "Cu 3d": 0.13, "Ga 4s": 0.044, "Ga 4p": 0.73}}, "ground_state": {"method": "r²SCAN", "program": "our DFT code", "energy_above_hull_meV_per_atom": 69, "magnetic_order": "none"}, "notes_on_the_results": {"notes": ["Within 1.5 eV of the Fermi level the density of states, per eV and atom and averaged over about 0.1 eV, is highest (0.76) at +0.95 eV. It stays above half of that from −1.78 to +1.48 eV, which reaches beyond those 1.5 eV. Within 1.5 eV of the Fermi level it is lowest (0.36) at the upper end of that range.", "The remaining notes are on the crystal's structure and ground state.", "The crystal's relaxation moved far from the starting structure."]}, "run_times": {"this_property": ["Our DFT code, r²SCAN single point with density of states (7 atoms, 486 k-points, 3,179-point k-mesh for the density of states): 45 s on 16 vCPUs (AMD EPYC)."]}}